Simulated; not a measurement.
{"formula": "CrHfF6", "space_group": "I4/mmm", "property": "magnetic ground state among collinear orders", "method": {"name": "r²SCAN+U (U = 1 eV on Cr)", "program": "dft", "known_error": "On oxides and halides with a U in our tests, it told rightly whether a magnet has a net moment or is an antiferromagnet in 158 of 184, missed measured ordered moments by 0.3 μB on average, and gave an order to 10 of 11 that really have none. Its competing phases and elements may have used one too. Put on one zero, their energies agreed within 0.13 meV per atom in nine of ten, but about one magnetic run in fifty ended in another state."}, "notes": ["The moments are spins alone, and a site's is that within a sphere whose radius is about 0.4 of its atom's shortest bond.", "The values with spin–orbit coupling rest on a further run, with no atom moved and the spins started along c. All the others leave it out.", "In our tests on five chlorides and bromides, the gap in r²SCAN with a U was up to 1.5 eV too narrow. We have tested no fluoride, whose gap may be several eV too narrow."], "caution": "Some of these results are doubtful; see the notes after them.", "values": {"magnetic_order": "antiferromagnetic", "kind_of_order_is_decided_in_this_method": true, "net_moment_μB_per_formula_unit": 0.0, "site_moments_μB": {"Cr": [3.17, -3.17]}, "with_spin_orbit": {"sizes_of_spin_moments_μB": {"Cr": 3.17}}, "without_it_on_the_same_k_points": {"sizes_of_spin_moments_μB": {"Cr": 3.17}}, "list_of_orders": [{"order": "the ground state's order (spins opposed in all of the Cr–Cr pairs at 5.68 Å and half at 5.87 Å)", "energy_meV_per_magnetic_atom": -0.8}, {"order": "spins opposed in half of the Cr–Cr pairs at 5.68 Å and half at 5.87 Å", "energy_meV_per_magnetic_atom": -0.7}, {"order": "spins opposed in none of the Cr–Cr pairs at 5.68 Å and all at 5.87 Å", "energy_meV_per_magnetic_atom": -0.4}, {"order": "parallel spins", "energy_meV_per_magnetic_atom": 0}]}, "structure": {"cell": {"a": 5.682, "c": 8.57}, "sites": [["Cr", "2a", 0, 0, 0], ["Hf", "2b", 0, 0, 0.5], ["F", "4e", 0, 0, 0.2693], ["F", "8h", 0.2495, 0.2495, 0]], "relaxed_in": "r²SCAN+U (U = 1 eV on Cr)", "starting_structure": "a calculated one, made by putting other elements into a structure from the Materials Project or the Crystallography Open Database and relaxing it with the learned potential PET-OMat"}, "ground_state": {"method": "r²SCAN+U", "program": "dft", "energy_above_hull_meV_per_atom": 34}, "notes_on_the_results": {"notes": ["By their coarse meshes of k-points, the list's energies can be several meV off.", "The lowest orders that were compared lie within 1 meV per magnetic atom of each other, so in this method the crystal would order only below about 10 K, if at all, unless other pairs of spins couple more strongly.", "The lowest calculated mixture of competing phases rests on the fitted energy of Cr, with which that metal's compounds are usually off by 0.1 eV for each of its atoms, and seldom by over 0.3. Alloys and other metal-rich compounds of Cr are left out in r²SCAN+U, and one of them might lower the mixture.", "Spins are opposed in all of the Cr–Cr pairs at 5.68 Å and in half at 5.87 Å. The spins form alternating (110) layers, 4.0 Å apart.", "This is the lowest state found from four collinear starts. The list's distances and energies, per Cr, are from rougher runs with fewer k-points, on the structure relaxed from parallel spins. With the full k-points, and relaxed only where that promised a gain, this state lies 0.8 meV per Cr below parallel spins. Relaxing this order promised next to no gain, so its structure is the one to which the parallel start relaxed.", "The electrons with a U may settle in several states, and this is the lowest that a search found in this cell."]}}